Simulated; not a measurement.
{"formula": "LaFe4Sb12", "space_group": "Im-3", "property": "the elastic constants, and the bulk, shear and Young's moduli, in a hybrid", "method": {"name": "small strains in a hybrid, starting from the crystal as relaxed in PBE0", "program": "dft", "run_in": "PBE0", "by_quantity": ["elastic constant C₁₁, elastic constant C₁₂, elastic constant C₁₃, elastic constant C₃₃, elastic constant C₄₄, elastic constant C₆₆, isotropic Poisson's ratio, isotropic shear modulus, isotropic Young's modulus: PBE0; perhaps far from converged in the k-mesh"], "in_general": "The crystal is strained slightly along each independent direction, in the hybrid that relaxed it and its own magnetic order. Each cell's atoms are relaxed on a coarse k-mesh, and r²SCAN's change of stress on a fine one corrects for that, except in a magnetic or correlated insulator, or where a strain nearly closes r²SCAN's gap. The moduli are Hill's means at 0 K. The DFT code relaxes the crystal and each strained cell's atoms, and gives the stresses. Our own scripts combine them and fit the constants.", "caveats": ["The DFT code strained the relaxed crystal in PBE0. Its largest moment is 2.09 μB. Its stresses are corrected for a coarse k-mesh by runs of r²SCAN.", "A hybrid's shear constants of a metal may be far from converged on this k-mesh, and any instability may be the mesh's. In one test in PBE0, C₁₁ − C₁₂ ran from −29 to +86 GPa over five meshes.", "Those differ slightly, which adds to the error of any difference between the runs, and can by itself fail a check."]}, "caution": "Some of these results are doubtful; see the notes after them.", "structure": {"cell": {"a": 9.237}, "sites": [["La", "2a", 0, 0, 0], ["Fe", "8c", 0.25, 0.25, 0.25], ["Sb", "24g", 0, 0.1582, 0.3387]], "relaxed_in": "PBE0", "starting_structure": "a calculated one from the Materials Project"}, "values": {"bulk_modulus_in_GPa": 65, "shear_modulus_in_GPa": 47, "Young's_modulus_in_GPa": 113}, "notes_on_the_results": {"notes": ["The DFT code strained the relaxed crystal in PBE0. Its largest moment is 2.09 μB. Its stresses are corrected for a coarse k-mesh by runs of r²SCAN. r²SCAN has next to no gap there, so that correction is rough. With unscreened exchange a metal's shear constants may be further off. In our tests of HSE06 on six metals, a third fewer k-points along each axis of the coarse mesh moved the bulk modulus by up to 1% and the shear modulus by up to 17%. None of the six had moments, and a magnet's moduli may move more. HSE06 is poor for d metals. In a magnetic alloy or element, PBE0 has several states of the d orbitals, and one of lower symmetry may lie below this one. In our tests in HSE06 one did in four of eight such metals, by 0.04 to 0.21 eV per atom.", "Elastic constants in GPa (atoms relaxed under strains of about 2%): C₁₁ = 134, C₁₂ = 30.8, C₄₄ = 44.1.", "A polycrystal, by Hill's mean: bulk modulus 65.1 GPa, shear modulus 46.9 GPa, Young's modulus 113 GPa, Poisson's ratio 0.21.", "Held at PBE0's lattice and not its own, and with its atoms relaxed, r²SCAN gives a bulk modulus of 63.4 GPa and a shear modulus of 58.9 GPa."], "on_the_method": {"caveats": ["r²SCAN has next to no gap there, so that correction is rough. With unscreened exchange a metal's shear constants may be further off. In our tests of HSE06 on six metals, a third fewer k-points along each axis of the coarse mesh moved the bulk modulus by up to 1% and the shear modulus by up to 17%.", "None of the six had moments, and a magnet's moduli may move more. HSE06 is poor for d metals. In a magnetic alloy or element, PBE0 has several states of the d orbitals, and one of lower symmetry may lie below this one. In our tests in HSE06 one did in four of eight such metals, by 0.04 to 0.21 eV per atom."]}}, "run_times": {"this_calculation": ["r²SCAN relaxation in a fixed cell for the elastic constants, 3 runs (34 atoms, 5×5×5 k-mesh, spin-polarised): from 15 min (5 steps) to 54 min (11 steps) on 16 vCPUs, summing to 96 min.", "PBE0 relaxation in a fixed cell for the elastic constants, 3 runs (34 atoms, 2×2×2 k-mesh, spin-polarised): from 13 min (3 steps) to 11 h (14 steps) on 32 vCPUs, summing to 16 h.", "r²SCAN single point for the elastic constants, 3 runs (34 atoms, 2×2×2 k-mesh, spin-polarised): 38 to 87 s each on 4 vCPUs (Intel Xeon), summing to 2.8 min.", "r²SCAN single point for the elastic constants, 3 runs (34 atoms, 5×5×5 k-mesh, spin-polarised): 82 s to 5.5 min each on 16 vCPUs (AMD EPYC), summing to 12 min.", "Together these used 545 vCPU-hours."]}}